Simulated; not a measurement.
{"series": "A molecule breaks one of a surface atom's bonds (the proton's relay: a group of the surface; the surface: amorphous SiO₂ with 4.1 OH per nm²; the site: 2; the bond: to *O (a back bond); the atom's end groups: (OH)₂; the atom's bonds to the solid: 2)", "what_changes": "the etchant", "about": "These values are gathered from the members' own records, and the series may have further members that aren't given here. A pair of members is compared in the methods that have both. The methods disagree on it if two put it in opposite orders, each by more than any stated margin, and it's otherwise too close to tell if one is within that margin. Signs are counted likewise. A percentage is null where the mean size is within the margin. Agreement between methods doesn't show that they're right.", "quantities": [{"quantity": "the barrier from the lowest earlier minimum on the surface to the saddle, in eV", "methods_and_checks": ["Plane-wave PAW DFT on slabs in the DFT code, with no zero-point terms. A learned potential proposed the structures, r²SCAN+rVV10 converged them, and any other method is a single point on those. Where 17 saddles from the same search were set against experiments, mostly for small molecules on silicon and metals, r²SCAN+rVV10's energy from the gas was off by 0.38 eV on average (70% of their mean size), and too low in 16. Against seven measured activation energies of eliminations from silanes, halodisilanes and germanes in the gas, r²SCAN+rVV10 with zero-point terms was off by 0.18 eV on average (8%), and missed our mark on the changes between like reactions (0.28 eV off, or about 100% of their mean size). On those molecules ωB97M-V (7%) and CCSD(T) (5%) met our marks. The highest step of one atom's removal didn't predict the measured activation energies of eight whole etches of Si and SiO₂, and missed our mark. Three of those, all by halogens or their atoms, had a stage for which no path to a stable product was found, and the other five were off by 0.8 eV on average (about 80%). RPBE has no dispersion term, so can put a state that dispersion binds, as it does a large adsorbed molecule, far too high. The methods' agreement is therefore also counted without it. A value “on a cluster” is a hybrid's on the slab, corrected to the named method on a cluster that is cut from it, and so isn't independent of that hybrid's."], "members": [{"member": "HF", "note": "Its own record lists a doubt.", "r²SCAN+rVV10": 2.16, "CCSD(T) on a cluster": 2.26, "HSE06-D3(BJ)": 2.32, "rev-vdW-DF2": 2.08, "RPBE": 2.28, "ωB97M-V": 2.16}, {"member": "H₂O", "note": "Its own record lists a doubt.", "r²SCAN+rVV10": 2.25, "CCSD(T) on a cluster": 2.37, "HSE06-D3(BJ)": 2.36, "rev-vdW-DF2": 2.07, "RPBE": 2.42, "ωB97M-V": 2.26}], "agreement": {"margin": 0.03, "all methods but CCSD(T) on a cluster and RPBE": {"on_each_member's_sign": {"agree": 2, "disagree": 0}, "on_each_pair's_order": {"agree": 0, "disagree": 0, "too_close_to_tell": 1}}, "all methods": {"on_each_member's_sign": {"agree": 2, "disagree": 0}, "on_each_pair's_order": {"agree": 0, "disagree": 0, "too_close_to_tell": 1}}, "HSE06-D3(BJ) against r²SCAN+rVV10": {"on_each_member's_sign": {"agree": 2, "disagree": 0}, "on_each_pair's_order": {"agree": 1, "disagree": 0}, "mean_difference": 0.135, "mean_absolute_difference_as_percent_of_the_mean_size": 6.1, "mean_absolute_difference_in_changes_between_members_as_percent_of_their_mean_size": 55.6}, "rev-vdW-DF2 against r²SCAN+rVV10": {"on_each_member's_sign": {"agree": 2, "disagree": 0}, "on_each_pair's_order": {"agree": 0, "disagree": 0, "too_close_to_tell": 1}, "mean_difference": -0.13, "mean_absolute_difference_as_percent_of_the_mean_size": 5.9, "mean_absolute_difference_in_changes_between_members_as_percent_of_their_mean_size": 111.1}, "ωB97M-V against r²SCAN+rVV10": {"on_each_member's_sign": {"agree": 2, "disagree": 0}, "on_each_pair's_order": {"agree": 1, "disagree": 0}, "mean_difference": 0.005, "mean_absolute_difference_as_percent_of_the_mean_size": 0.2, "mean_absolute_difference_in_changes_between_members_as_percent_of_their_mean_size": 11.1}, "CCSD(T) on a cluster against r²SCAN+rVV10": {"on_each_member's_sign": {"agree": 2, "disagree": 0}, "on_each_pair's_order": {"agree": 1, "disagree": 0}, "mean_difference": 0.11, "mean_absolute_difference_as_percent_of_the_mean_size": 5.0, "mean_absolute_difference_in_changes_between_members_as_percent_of_their_mean_size": 22.2}, "RPBE against r²SCAN+rVV10": {"on_each_member's_sign": {"agree": 2, "disagree": 0}, "on_each_pair's_order": {"agree": 1, "disagree": 0}, "mean_difference": 0.145, "mean_absolute_difference_as_percent_of_the_mean_size": 6.6, "mean_absolute_difference_in_changes_between_members_as_percent_of_their_mean_size": 55.6}}}, {"quantity": "the largest rise on the whole way from the reactants to the products, any desorption included, in eV", "methods_and_checks": ["Plane-wave PAW DFT on slabs in the DFT code, with no zero-point terms. A learned potential proposed the structures, r²SCAN+rVV10 converged them, and any other method is a single point on those. Where 17 saddles from the same search were set against experiments, mostly for small molecules on silicon and metals, r²SCAN+rVV10's energy from the gas was off by 0.38 eV on average (70% of their mean size), and too low in 16. Against seven measured activation energies of eliminations from silanes, halodisilanes and germanes in the gas, r²SCAN+rVV10 with zero-point terms was off by 0.18 eV on average (8%), and missed our mark on the changes between like reactions (0.28 eV off, or about 100% of their mean size). On those molecules ωB97M-V (7%) and CCSD(T) (5%) met our marks. The highest step of one atom's removal didn't predict the measured activation energies of eight whole etches of Si and SiO₂, and missed our mark. Three of those, all by halogens or their atoms, had a stage for which no path to a stable product was found, and the other five were off by 0.8 eV on average (about 80%). RPBE has no dispersion term, so can put a state that dispersion binds, as it does a large adsorbed molecule, far too high. The methods' agreement is therefore also counted without it. A value “on a cluster” is a hybrid's on the slab, corrected to the named method on a cluster that is cut from it, and so isn't independent of that hybrid's."], "members": [{"member": "HF", "note": "Its own record lists a doubt.", "r²SCAN+rVV10": 2.16, "CCSD(T) on a cluster": 2.26, "HSE06-D3(BJ)": 2.32, "rev-vdW-DF2": 2.08, "RPBE": 2.28, "ωB97M-V": 2.16}, {"member": "H₂O", "note": "Its own record lists a doubt.", "r²SCAN+rVV10": 2.25, "CCSD(T) on a cluster": 2.37, "HSE06-D3(BJ)": 2.36, "rev-vdW-DF2": 2.07, "RPBE": 2.42, "ωB97M-V": 2.26}], "agreement": {"margin": 0.03, "all methods but CCSD(T) on a cluster and RPBE": {"on_each_member's_sign": {"agree": 2, "disagree": 0}, "on_each_pair's_order": {"agree": 0, "disagree": 0, "too_close_to_tell": 1}}, "all methods": {"on_each_member's_sign": {"agree": 2, "disagree": 0}, "on_each_pair's_order": {"agree": 0, "disagree": 0, "too_close_to_tell": 1}}, "HSE06-D3(BJ) against r²SCAN+rVV10": {"on_each_member's_sign": {"agree": 2, "disagree": 0}, "on_each_pair's_order": {"agree": 1, "disagree": 0}, "mean_difference": 0.135, "mean_absolute_difference_as_percent_of_the_mean_size": 6.1, "mean_absolute_difference_in_changes_between_members_as_percent_of_their_mean_size": 55.6}, "rev-vdW-DF2 against r²SCAN+rVV10": {"on_each_member's_sign": {"agree": 2, "disagree": 0}, "on_each_pair's_order": {"agree": 0, "disagree": 0, "too_close_to_tell": 1}, "mean_difference": -0.13, "mean_absolute_difference_as_percent_of_the_mean_size": 5.9, "mean_absolute_difference_in_changes_between_members_as_percent_of_their_mean_size": 111.1}, "ωB97M-V against r²SCAN+rVV10": {"on_each_member's_sign": {"agree": 2, "disagree": 0}, "on_each_pair's_order": {"agree": 1, "disagree": 0}, "mean_difference": 0.005, "mean_absolute_difference_as_percent_of_the_mean_size": 0.2, "mean_absolute_difference_in_changes_between_members_as_percent_of_their_mean_size": 11.1}, "CCSD(T) on a cluster against r²SCAN+rVV10": {"on_each_member's_sign": {"agree": 2, "disagree": 0}, "on_each_pair's_order": {"agree": 1, "disagree": 0}, "mean_difference": 0.11, "mean_absolute_difference_as_percent_of_the_mean_size": 5.0, "mean_absolute_difference_in_changes_between_members_as_percent_of_their_mean_size": 22.2}, "RPBE against r²SCAN+rVV10": {"on_each_member's_sign": {"agree": 2, "disagree": 0}, "on_each_pair's_order": {"agree": 1, "disagree": 0}, "mean_difference": 0.145, "mean_absolute_difference_as_percent_of_the_mean_size": 6.6, "mean_absolute_difference_in_changes_between_members_as_percent_of_their_mean_size": 55.6}}}, {"quantity": "the saddle's energy from the gas, in eV", "methods_and_checks": ["Plane-wave PAW DFT on slabs in the DFT code, with no zero-point terms. A learned potential proposed the structures, r²SCAN+rVV10 converged them, and any other method is a single point on those. Where 17 saddles from the same search were set against experiments, mostly for small molecules on silicon and metals, r²SCAN+rVV10's energy from the gas was off by 0.38 eV on average (70% of their mean size), and too low in 16. Against seven measured activation energies of eliminations from silanes, halodisilanes and germanes in the gas, r²SCAN+rVV10 with zero-point terms was off by 0.18 eV on average (8%), and missed our mark on the changes between like reactions (0.28 eV off, or about 100% of their mean size). On those molecules ωB97M-V (7%) and CCSD(T) (5%) met our marks. The highest step of one atom's removal didn't predict the measured activation energies of eight whole etches of Si and SiO₂, and missed our mark. Three of those, all by halogens or their atoms, had a stage for which no path to a stable product was found, and the other five were off by 0.8 eV on average (about 80%). RPBE has no dispersion term, so can put a state that dispersion binds, as it does a large adsorbed molecule, far too high. The methods' agreement is therefore also counted without it. A value “on a cluster” is a hybrid's on the slab, corrected to the named method on a cluster that is cut from it, and so isn't independent of that hybrid's."], "members": [{"member": "HF", "note": "Its own record lists a doubt.", "r²SCAN+rVV10": 1.38, "CCSD(T) on a cluster": 1.59, "HSE06-D3(BJ)": 1.58, "rev-vdW-DF2": 1.34, "RPBE": 1.82, "ωB97M-V": 1.46}, {"member": "H₂O", "note": "Its own record lists a doubt.", "r²SCAN+rVV10": 1.55, "CCSD(T) on a cluster": 1.74, "HSE06-D3(BJ)": 1.71, "rev-vdW-DF2": 1.43, "RPBE": 2.07, "ωB97M-V": 1.63}], "agreement": {"margin": 0.03, "all methods but CCSD(T) on a cluster and RPBE": {"on_each_member's_sign": {"agree": 2, "disagree": 0}, "on_each_pair's_order": {"agree": 1, "disagree": 0}}, "all methods": {"on_each_member's_sign": {"agree": 2, "disagree": 0}, "on_each_pair's_order": {"agree": 1, "disagree": 0}}, "HSE06-D3(BJ) against r²SCAN+rVV10": {"on_each_member's_sign": {"agree": 2, "disagree": 0}, "on_each_pair's_order": {"agree": 1, "disagree": 0}, "mean_difference": 0.18, "mean_absolute_difference_as_percent_of_the_mean_size": 12.3, "mean_absolute_difference_in_changes_between_members_as_percent_of_their_mean_size": 23.5}, "rev-vdW-DF2 against r²SCAN+rVV10": {"on_each_member's_sign": {"agree": 2, "disagree": 0}, "on_each_pair's_order": {"agree": 1, "disagree": 0}, "mean_difference": -0.08, "mean_absolute_difference_as_percent_of_the_mean_size": 5.5, "mean_absolute_difference_in_changes_between_members_as_percent_of_their_mean_size": 47.1}, "ωB97M-V against r²SCAN+rVV10": {"on_each_member's_sign": {"agree": 2, "disagree": 0}, "on_each_pair's_order": {"agree": 1, "disagree": 0}, "mean_difference": 0.08, "mean_absolute_difference_as_percent_of_the_mean_size": 5.5, "mean_absolute_difference_in_changes_between_members_as_percent_of_their_mean_size": 0.0}, "CCSD(T) on a cluster against r²SCAN+rVV10": {"on_each_member's_sign": {"agree": 2, "disagree": 0}, "on_each_pair's_order": {"agree": 1, "disagree": 0}, "mean_difference": 0.2, "mean_absolute_difference_as_percent_of_the_mean_size": 13.7, "mean_absolute_difference_in_changes_between_members_as_percent_of_their_mean_size": 11.8}, "RPBE against r²SCAN+rVV10": {"on_each_member's_sign": {"agree": 2, "disagree": 0}, "on_each_pair's_order": {"agree": 1, "disagree": 0}, "mean_difference": 0.48, "mean_absolute_difference_as_percent_of_the_mean_size": 32.8, "mean_absolute_difference_in_changes_between_members_as_percent_of_their_mean_size": 47.1}}}, {"quantity": "the adsorption energy, in eV", "methods_and_checks": ["Plane-wave PAW DFT on slabs in the DFT code, with no zero-point terms. A learned potential proposed the structures, r²SCAN+rVV10 converged them, and any other method is a single point on those. Where 17 saddles from the same search were set against experiments, mostly for small molecules on silicon and metals, r²SCAN+rVV10's energy from the gas was off by 0.38 eV on average (70% of their mean size), and too low in 16. Against seven measured activation energies of eliminations from silanes, halodisilanes and germanes in the gas, r²SCAN+rVV10 with zero-point terms was off by 0.18 eV on average (8%), and missed our mark on the changes between like reactions (0.28 eV off, or about 100% of their mean size). On those molecules ωB97M-V (7%) and CCSD(T) (5%) met our marks. The highest step of one atom's removal didn't predict the measured activation energies of eight whole etches of Si and SiO₂, and missed our mark. Three of those, all by halogens or their atoms, had a stage for which no path to a stable product was found, and the other five were off by 0.8 eV on average (about 80%). RPBE has no dispersion term, so can put a state that dispersion binds, as it does a large adsorbed molecule, far too high. The methods' agreement is therefore also counted without it. A value “on a cluster” is a hybrid's on the slab, corrected to the named method on a cluster that is cut from it, and so isn't independent of that hybrid's."], "members": [{"member": "HF", "note": "Its own record lists a doubt.", "r²SCAN+rVV10": -0.78, "CCSD(T) on a cluster": -0.67, "HSE06-D3(BJ)": -0.74, "rev-vdW-DF2": -0.74, "RPBE": -0.47, "ωB97M-V": -0.7}, {"member": "H₂O", "note": "Its own record lists a doubt.", "r²SCAN+rVV10": -0.7, "CCSD(T) on a cluster": -0.62, "HSE06-D3(BJ)": -0.65, "rev-vdW-DF2": -0.64, "RPBE": -0.35, "ωB97M-V": -0.63}], "agreement": {"margin": 0.03, "all methods but CCSD(T) on a cluster and RPBE": {"on_each_member's_sign": {"agree": 2, "disagree": 0}, "on_each_pair's_order": {"agree": 1, "disagree": 0}}, "all methods": {"on_each_member's_sign": {"agree": 2, "disagree": 0}, "on_each_pair's_order": {"agree": 1, "disagree": 0}}, "HSE06-D3(BJ) against r²SCAN+rVV10": {"on_each_member's_sign": {"agree": 2, "disagree": 0}, "on_each_pair's_order": {"agree": 1, "disagree": 0}, "mean_difference": 0.045, "mean_absolute_difference_as_percent_of_the_mean_size": 6.1, "mean_absolute_difference_in_changes_between_members_as_percent_of_their_mean_size": 12.5}, "rev-vdW-DF2 against r²SCAN+rVV10": {"on_each_member's_sign": {"agree": 2, "disagree": 0}, "on_each_pair's_order": {"agree": 1, "disagree": 0}, "mean_difference": 0.05, "mean_absolute_difference_as_percent_of_the_mean_size": 6.8, "mean_absolute_difference_in_changes_between_members_as_percent_of_their_mean_size": 25.0}, "ωB97M-V against r²SCAN+rVV10": {"on_each_member's_sign": {"agree": 2, "disagree": 0}, "on_each_pair's_order": {"agree": 1, "disagree": 0}, "mean_difference": 0.075, "mean_absolute_difference_as_percent_of_the_mean_size": 10.1, "mean_absolute_difference_in_changes_between_members_as_percent_of_their_mean_size": 12.5}, "CCSD(T) on a cluster against r²SCAN+rVV10": {"on_each_member's_sign": {"agree": 2, "disagree": 0}, "on_each_pair's_order": {"agree": 1, "disagree": 0}, "mean_difference": 0.095, "mean_absolute_difference_as_percent_of_the_mean_size": 12.8, "mean_absolute_difference_in_changes_between_members_as_percent_of_their_mean_size": 37.5}, "RPBE against r²SCAN+rVV10": {"on_each_member's_sign": {"agree": 2, "disagree": 0}, "on_each_pair's_order": {"agree": 1, "disagree": 0}, "mean_difference": 0.33, "mean_absolute_difference_as_percent_of_the_mean_size": 44.6, "mean_absolute_difference_in_changes_between_members_as_percent_of_their_mean_size": 50.0}}}, {"quantity": "the reaction energy, in eV", "methods_and_checks": ["Plane-wave PAW DFT on slabs in the DFT code, with no zero-point terms. A learned potential proposed the structures, r²SCAN+rVV10 converged them, and any other method is a single point on those. Where 17 saddles from the same search were set against experiments, mostly for small molecules on silicon and metals, r²SCAN+rVV10's energy from the gas was off by 0.38 eV on average (70% of their mean size), and too low in 16. Against seven measured activation energies of eliminations from silanes, halodisilanes and germanes in the gas, r²SCAN+rVV10 with zero-point terms was off by 0.18 eV on average (8%), and missed our mark on the changes between like reactions (0.28 eV off, or about 100% of their mean size). On those molecules ωB97M-V (7%) and CCSD(T) (5%) met our marks. The highest step of one atom's removal didn't predict the measured activation energies of eight whole etches of Si and SiO₂, and missed our mark. Three of those, all by halogens or their atoms, had a stage for which no path to a stable product was found, and the other five were off by 0.8 eV on average (about 80%). RPBE has no dispersion term, so can put a state that dispersion binds, as it does a large adsorbed molecule, far too high. The methods' agreement is therefore also counted without it. A value “on a cluster” is a hybrid's on the slab, corrected to the named method on a cluster that is cut from it, and so isn't independent of that hybrid's."], "members": [{"member": "HF", "note": "Its own record lists a doubt. It's to the lowest product found, which is at another bond or site than the path. The path's own is -0.61 eV in r²SCAN+rVV10.", "r²SCAN+rVV10": -0.82, "CCSD(T) on a cluster": -0.74, "HSE06-D3(BJ)": -0.73, "rev-vdW-DF2": -0.81, "RPBE": -0.78, "ωB97M-V": -0.76}, {"member": "H₂O", "note": "Its own record lists a doubt. It's to the lowest product found, which is at another bond or site than the path. The path's own is -0.21 eV in r²SCAN+rVV10.", "r²SCAN+rVV10": -0.47, "CCSD(T) on a cluster": -0.41, "HSE06-D3(BJ)": -0.42, "rev-vdW-DF2": -0.49, "RPBE": -0.4, "ωB97M-V": -0.44}], "agreement": {"margin": 0.03, "all methods but CCSD(T) on a cluster and RPBE": {"on_each_member's_sign": {"agree": 2, "disagree": 0}, "on_each_pair's_order": {"agree": 1, "disagree": 0}}, "all methods": {"on_each_member's_sign": {"agree": 2, "disagree": 0}, "on_each_pair's_order": {"agree": 1, "disagree": 0}}, "HSE06-D3(BJ) against r²SCAN+rVV10": {"on_each_member's_sign": {"agree": 2, "disagree": 0}, "on_each_pair's_order": {"agree": 1, "disagree": 0}, "mean_difference": 0.07, "mean_absolute_difference_as_percent_of_the_mean_size": 10.9, "mean_absolute_difference_in_changes_between_members_as_percent_of_their_mean_size": 11.4}, "rev-vdW-DF2 against r²SCAN+rVV10": {"on_each_member's_sign": {"agree": 2, "disagree": 0}, "on_each_pair's_order": {"agree": 1, "disagree": 0}, "mean_difference": -0.005, "mean_absolute_difference_as_percent_of_the_mean_size": 2.3, "mean_absolute_difference_in_changes_between_members_as_percent_of_their_mean_size": 8.6}, "ωB97M-V against r²SCAN+rVV10": {"on_each_member's_sign": {"agree": 2, "disagree": 0}, "on_each_pair's_order": {"agree": 1, "disagree": 0}, "mean_difference": 0.045, "mean_absolute_difference_as_percent_of_the_mean_size": 7.0, "mean_absolute_difference_in_changes_between_members_as_percent_of_their_mean_size": 8.6}, "CCSD(T) on a cluster against r²SCAN+rVV10": {"on_each_member's_sign": {"agree": 2, "disagree": 0}, "on_each_pair's_order": {"agree": 1, "disagree": 0}, "mean_difference": 0.07, "mean_absolute_difference_as_percent_of_the_mean_size": 10.9, "mean_absolute_difference_in_changes_between_members_as_percent_of_their_mean_size": 5.7}, "RPBE against r²SCAN+rVV10": {"on_each_member's_sign": {"agree": 2, "disagree": 0}, "on_each_pair's_order": {"agree": 1, "disagree": 0}, "mean_difference": 0.055, "mean_absolute_difference_as_percent_of_the_mean_size": 8.5, "mean_absolute_difference_in_changes_between_members_as_percent_of_their_mean_size": 8.6}}}]}